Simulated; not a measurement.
{"formula": "Ti6TaIn", "space_group": "R-3m", "property": "plasma frequency and Fermi velocity", "method": {"name": "r²SCAN", "program": "The DFT code and BoltzTraP2 26.3.1", "known_error": "In our tests on 28 metals, its plasma frequencies missed the measured ones by 13% in the median and were mostly too high, most of all in the magnets Fe and FeSn, at 1.7 and 2.6 times the measured."}, "notes": ["BoltzTraP2 interpolated the bands from 396 irreducible k-points. The sums over the Fermi surface are at 300 K, without spin–orbit coupling. The plasma frequency is Drude's, unscreened. All electrons are taken to have one mean free path λ, which isn't calculated. Correlations that make electrons heavier are left out.", "These are the figures of the magnetic order that is given, and can change much with that order.", "The remaining notes are on the crystal's structure and ground state.", "r²SCAN can give a metal moments that are too large, or that the real one lacks, and can choose the wrong order."], "caution": "The crystal's structure or ground state is in some doubt; see the notes after the results.", "structure": {"cell": {"a": 4.697, "c": 22.816}, "sites": [["Ti", "6c", 0, 0, 0.1208], ["Ti", "6c", 0, 0, 0.2497], ["Ti", "6c", 0, 0, 0.3694], ["Ta", "3a", 0, 0, 0], ["In", "3b", 0, 0, 0.5]], "relaxed_in": "r²SCAN", "starting_structure": "a calculated one from the Alexandria database"}, "values": {"plasma_frequency_eV": 2.4, "rms_fermi_velocity_1e5_m_per_s": 1.97, "resistivity_times_mean_free_path_1e-16_ohm_m2": 20.3, "lowest_plasma_frequency_eV": 2.13, "highest_plasma_frequency_eV": 2.85, "resistivity_times_mean_free_path_along_best_axis_1e-16_ohm_m2": 17.8, "resistivity_times_mean_free_path_along_worst_axis_1e-16_ohm_m2": 21.9, "spin_polarisation_of_current_percent": -2}, "ground_state": {"method": "r²SCAN", "program": "dft", "energy_above_hull_meV_per_atom": 39, "magnetic_order": "ferrimagnetic", "kind_of_order_is_decided_in_this_method": false}, "notes_on_the_results": {"notes": ["The plasma frequency is 2.13 eV in the ab plane and 2.85 along c, with a root mean square of 2.40.", "The resistivity times λ is 21.9 × 10⁻¹⁶ Ω m² in the ab plane and 17.8 along c, with a harmonic mean of 20.3.", "The mean plasma frequency is 1.67 eV for the majority spin and 1.71 eV for the minority spin, which add in squares. In these sums the two spins have 0.65 and 0.38 states per eV and atom, with root-mean-square velocities of 1.72 and 2.32 × 10⁵ m/s. With one relaxation time, the current's spin polarisation is 2%, in favour of the minority spin.", "The remaining notes are on the crystal's structure and ground state.", "The magnetic order is undecided, since the lowest states are too close to rank with confidence."]}, "run_times": {"this_property": ["r²SCAN single point with band energies, 5 runs (8 atoms, 784 k-points, spin-polarised): from 11 s (bands at 144 k-points) to 38 s (bands at 320 k-points) on 16 vCPUs, summing to 2.4 min.", "BoltzTraP2, band interpolation and Boltzmann transport, 3 runs (8 atoms, 15 bands): from 5 s (58 irreducible k-points) to 6 s (396 irreducible k-points) on 4 vCPUs (AMD EPYC), summing to 16 s.", "Together these used 39 vCPU-minutes."]}}